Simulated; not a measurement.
{"formula": "CaZn3O4", "space_group": "Cm", "property": "point defect", "of": {"defect": "Li on Zn's site", "site": ["Zn", "2a", 0.2402, 0, 0.8913]}, "method": {"name": "r²SCAN supercell at one k-point, searched from several starting structures in PBEsol, corrected for its size, and set against HSE06's band edges", "program": "VASP 6.6.1, with our DFT code for the band edges and the permittivity, and pydefect 0.10.1 for the correction", "known_error": "Twenty-four acceptors' levels were 0.26 eV from measured ones on average, and mostly too deep, and localised holes were up to 0.8 eV too deep; formation energies were 0.5 eV off for Schottky and Frenkel pairs, nearly all in halides, and a like calculation of neutral oxygen vacancies was 0.8 eV off."}, "notes": ["Charges from +1 to −1 were calculated, in a supercell of 72 atoms whose images lie 10.1 Å apart. There, at one mean-value k-point, away from Γ, VASP relaxed twelve defect structures with PBEsol, and then, with r²SCAN, the best at each charge that the defect held. A relaxation stops, often at its first step in the second functional, once it is predicted to gain under 4 meV more in the first or 8 meV in the second, and that gain is counted. One that runs out of steps may have up to 50 meV left. The size correction (after Kumagai and Oba) uses a static permittivity of 8.8 to 9.5 by axis. Of three sites it is on the one that is lowest at a charge of −1, by 0.03 and 0.12 eV in PBEsol. Its other charges were started only there, and on another site its levels may differ.", "The remaining notes are on the crystal's structure and ground state.", "The gap of an oxide of Zn, Cd, In or tetravalent Sn in r²SCAN is often half the real one."], "caution": "Some of these results are doubtful; see the notes after them.", "values": {"host_band_gap_eV": 3.02, "stable_charges": [1, 0, -1], "transition_levels": [{"charges": "+1/0", "above_valence_band_eV": null, "below_conduction_band_eV": null}, {"charges": "0/-1", "above_valence_band_eV": 0.92, "below_conduction_band_eV": 2.1, "kind": "hole localised at the defect"}], "formation_energy_with_fermi_level_at_valence_band_top_eV": {"+1": 1.02, "0": 1.45, "-1": 2.37}, "formation_energy_with_fermi_level_in_mid_gap_eV": 0.86, "growth_for_these_energies": {"favours_the_defect": "most", "chemical_potentials_from_elements_at_0_K_eV": {"Li": -2.47, "Zn": -2.17}, "in_equilibrium_with": ["the phases into which the crystal would decompose, in its place", "O₂ gas at 1000 K and 1 bar", "solid ZnO from the Materials Project", "solid Li₁₀Zn₄O₉ from the Materials Project"]}, "unpaired_electrons": {"+1": 0, "0": 1, "-1": 0}, "capture_of_a_carrier": {"charge_before": 0, "captures": "electron", "zero_phonon_line_eV": 2.1, "relaxation_energy_eV": 0.63, "mean_phonon_energy_meV": 47, "huang_rhys_factor": 13.4, "classical_barrier_to_nonradiative_capture_eV": 0.85, "emission_peak_if_radiative_eV": 1.46, "emission_width_at_300_K_eV": 0.48}}, "structure": {"cell": {"a": 12.103, "b": 3.374, "c": 5.784, "beta": 117.89}, "sites": [["Ca", "2a", 0, 0, 0], ["Zn", "2a", 0.2402, 0, 0.8913], ["Zn", "2a", 0.5006, 0, 0.4877], ["Zn", "2a", 0.7557, 0, 0.4133], ["O", "2a", 0.0552, 0, 0.6887], ["O", "2a", 0.3087, 0, 0.2922], ["O", "2a", 0.5742, 0, 0.2545], ["O", "2a", 0.7935, 0, 0.7895]], "relaxed_in": "r²SCAN", "starting_structure": "a calculated one from the Alexandria database"}, "ground_state": {"method": "r²SCAN", "program": "our DFT code", "energy_above_hull_meV_per_atom": 100, "magnetic_order": "none"}, "notes_on_the_results": {"notes": ["Aligned by the mean electrostatic potential, HSE06's valence-band top lies 0.85 eV below r²SCAN's, and its conduction-band bottom 0.36 eV above r²SCAN's, whose gap is 1.81 eV with the supercell's settings. Unless it is said below, a deep level stays put while those edges move, so its depth changes by that edge's shift.", "The level (+1/0) isn't settled, since if the localised hole comes out too deep, it comes out too near the valence band. The crossing (+1/−1) doesn't depend on that, and lies 0.67 eV above the valence-band top. At the level (0/−1) the hole is localised on a single O (one with 1 Li and 3 Zn neighbours). Its energy is taken from the orbital that it empties, in the distorted cell with that orbital filled, since r²SCAN would spread it out, and moves with the valence-band top from r²SCAN to HSE06.", "At a charge of −1, it has 4 O at 2.00 to 2.29 Å, where Zn had 4 O at 1.98 to 2.07 Å. At a charge of +1, it has 4 O at 1.88 to 2.08 Å, where Zn had 4 O at 1.98 to 2.07 Å, and lies 0.5 Å off the site, and one O atom has moved 1.2 Å off its site, and two O have formed a bond of 1.50 Å. At a charge of 0 the defect has the localised hole. 61% of its orbital is on one O, with 7% on one Zn nearby. The O's 3 bonds to Zn, of 1.98 Å, lengthen by between 0.02 and 0.05 Å, and its bond to Li, of 2.29 Å, lengthens by 0.81 Å. The O moves 0.40 Å relative to those neighbours.", "These energies put the crystal 100 meV per atom above its competing phases of other formulas, so it is taken as level with them, which narrows the chemical potentials' range or fixes them.", "At a charge of 0 the defect can capture an electron from the conduction-band bottom, which frees 2.10 eV. The atoms then move, by 2.8 amu^½ Å in mass-weighted distance, and give 0.63 eV to phonons, so the emission peaks at 1.46 eV. Of that relaxation, 0.26 eV is the correction for the cell's size, mostly for the ions' polarisation beyond it. The motion and its forces are only those within the cell. By the forces that set off that motion, the phonons' mean energy is 47 meV, and so the Huang–Rhys factor is 13. That makes the band 0.41 eV wide at half its height in the cold, and 0.48 eV at 300 K. The two states' parabolas cross 0.85 eV up, which is the classical barrier to capture without light. Any error in HSE06's gap passes into these energies. Stiff modes rule the phonons' mean energy, so the Huang–Rhys factor is a lower bound. In our tests in GaN, this method's emission peaks were 0.15 to 0.9 eV too low.", "By this method a hole also traps itself in the perfect crystal, by 0.20 eV, so no more than the rest of its depth binds it to the defect.", "These numbers aren't settled, and are only for information. Counted from the valence-band top, the runs put the level (+1/0) at 0.43 eV.", "O₂ is taken as no richer than at 1000 K and 1 bar, and all else is at 0 K. With the Fermi level less than 0.65 eV below the conduction-band bottom its energy is below zero, so it would form until it had pushed the Fermi level back. No growth is in equilibrium with so unstable a crystal. Its own atoms' chemical potentials are on average 0.10 eV higher than those that are used, and one element's may be many times that, which would shift the formation energies, but not the levels.", "The charge 0 is stable by only 0.25 eV, which is within this method's error, so it may not be stable at all. This Li has no valence electron left to give once the defect's charge is −1, so at +1 the further holes are on the host's atoms. Only the nearest neighbours are listed, so longer bonds may be left out. HSE06 often makes so wide a gap too narrow, by a few tenths of an eV or, in the widest, by over 2 eV, so levels may lie further from one edge or both than is given, and one just inside the true gap may be missed. The edges' error also passes into the formation energies of charged states, and of those with a shallow or localised carrier.", "The remaining notes are on the crystal's structure and ground state.", "Learned potentials relaxed some other structures of this formula and put them higher, and DFT didn't calculate them, so one may still be lower."]}, "run_times": {"this_property": ["Our DFT code, r²SCAN single point (8 atoms, 96 k-points): 8 s on 4 vCPUs (AMD EPYC).", "Our DFT code, HSE06 single point with band energies (8 atoms, 108 k-points, bands at 1 k-point): 39 s on 16 vCPUs (AMD EPYC).", "Our DFT code, r²SCAN single point with band energies (8 atoms, 225 k-points, bands at 4 k-points): 11 s on 4 vCPUs (AMD EPYC).", "Our DFT code, r²SCAN DFPT Γ-point phonons, permittivity and Born charges with their ground state (8 atoms, 135 k-points, further k-points of its own for the field's response): 37 s on 16 vCPUs (AMD EPYC).", "pydefect, finite-size charge corrections, 17 runs: 2 to 3 s each on 4 vCPUs (Intel Xeon), summing to 35 s.", "Its runs, timed or not, include those on the perfect crystal, and any on an element, but not those behind its hull of competing phases."]}}